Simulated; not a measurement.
{"material": "amorphous SiO₂/largely crystalline HfO₂ with an oxide layer of 75% Zr and 25% Pr", "family": "dipole layers between amorphous silica and largely crystalline hafnia", "design": {"dopant": "Pr", "codopant": "Zr", "share": 75}, "added_cations_1e14_per_cm2": {"Pr": 1.81, "Zr": 5.44}, "method": "Learned potentials made this structure. NEP89 quenched the two films, and PET-MAD relaxed them, and then, with every mass set to 25 u, melted the middle of the stack at 5000 K, held it at 3200 K for 4.5 ps, cooled it to 1400 K in 9 ps and then to 100 K, and relaxed it. r²SCAN in our DFT code at 500 eV (PAW, Γ point, dipole correction) then relaxed it for up to 12 steps, towards 0.12 eV/Å. Atoms tagged 0 stayed where the potentials put them, and those tagged 2 moved as one body. The undoped stacks' and crystalline oxides' values were calculated beforehand in our DFT code, with the same PAW files. A threshold shift is the vacuum step of a blank, which is the same stack with a layer of HfO₂, less this stack's. The learned potential is poor for open 4f shells, so it melted La in place of Pr, and only the DFT relaxation tells the two apart. There Pr is trivalent, with its 4f electrons held in the core, so their levels are left out of the gap.", "check_against_measurements": "This method missed its check: for six elements, differences between mean shifts were 0.32 V off, where 0.25 was allowed and predicting no change gives 0.44. That supports a large change's direction, and not its size. The other quantities are unchecked. No measured shift was compared for Pr. No measured shift was compared for Zr.", "limits": "There is no silicon channel, gate metal or fixed charge, and the layer was put at the interface by hand. The potentials have no explicit long-range electrostatics. PET-MAD's energies favour large dipoles more than r²SCAN's do, so it probably exaggerates differences between layers. The slab's free faces can set its gap. The melt's height is fixed by an assumed volume for each oxide, which the added thickness mostly repeats.", "note": "This is one small glass. Its step scatters from glass to glass by 0.6 to 1.2 V, depending on the layer, so only the mean of many is a prediction. A state's shares are as our DFT code divides it among the atoms, and another division would give other shares.", "caution": "Some of these results are doubtful; see the notes after them.", "zero_of_the_shifts": "The blank only adds HfO₂ to HfO₂, which should shift nothing, yet its vacuum step lies 0.26 ± 0.05 V from that of the stack with no layer, for an unknown cause. So the zero of these shifts is unsure by about that much, and those from the blank were mostly more negative than the measured ones.", "threshold_shift_of_all_cells_V": {"mean": -0.261, "standard_error": 0.068, "cells": 128, "mean_from_the_stack_with_no_layer": 0.004}, "r2SCAN": {"vacuum_step_hafnia_less_silica_eV": -2.218, "slab_gap_eV": 3.212, "highest_filled_state_shares": {"Si": 0.03, "O": 0.95, "Hf": 0.0, "Zr": 0.01, "Pr": 0.01}, "lowest_empty_state_shares": {"Si": 0.0, "O": 0.39, "Hf": 0.61, "Zr": 0.0, "Pr": 0.0}, "threshold_shift_V": 0.97, "largest_force_left_eV_per_angstrom": 0.068, "dopants": {"Pr": {"effective_coordination_number": 4.98, "oxygen_bond_angstrom": 2.386, "share_of_its_oxygens_on_Si": 0.6, "share_of_its_oxygens_on_Hf": 0.4}, "Zr": {"effective_coordination_number": 5.49, "oxygen_bond_angstrom": 2.107, "share_of_its_oxygens_on_Si": 0.38, "share_of_its_oxygens_on_Hf": 0.54}}, "Si_O_Si_bridges": 39, "oxygens_on_one_Si": 18, "O_O_bonds": 0}, "structure_from_the_learned_potentials": {"cell_angstrom": [10.5, 10.5, 29.0], "elements": "Si O O O O O O Si O Si O O Si O Si Si O O O O O O O Si O Si Si Si O Si O O Si O Si O O O Si Si O O O O O O Si Si O O O O O O Si Si O O O O O Si Si O O O O Si O Si O Si Hf O O Hf O O Hf Hf Hf O O Hf O O Hf O O O O O O Hf Hf O O Hf O O O O O O O O Hf O O Hf O O Hf Hf O O Hf O O O O O O Hf O Hf O O O Hf O O O Hf Hf Hf Hf O O O O O Hf Hf Zr O O O O O O O Zr Zr Zr O O Pr O Zr Zr O Pr O O O O", "tags": "11101010101011101001100101010110001111101001011000011100110100110100000121111222111222112121221211121112111222122122121122212111121221212121222211111111111111111111111", "positions_angstrom": [[6.909, 4.066, 12.104], [0.238, 8.868, 11.703], [1.627, 9.158, 14.662], [4.388, 4.452, 6.165], [1.811, 4.622, 12.334], [7.135, 4.186, 6.098], [1.182, 1.649, 11.588], [8.097, 5.47, 6.473], [7.538, 2.5, 12.268], [2.338, 1.19, 5.909], [6.595, 1.363, 9.914], [5.652, 2.505, 7.542], [5.792, 7.589, 9.726], [7.168, 6.74, 9.768], [0.285, 5.053, 12.166], [0.326, 8.301, 8.534], [9.234, 1.548, 10.426], [5.387, 7.601, 8.142], [7.51, 8.94, 7.076], [7.76, 0.13, 12.12], [6.864, 9.762, 17.91], [2.685, 3.723, 7.877], [7.8, 0.941, 7.666], [0.063, 2.451, 10.7], [9.202, 10.196, 5.52], [7.763, 1.388, 11.064], [0.176, 9.542, 5.852], [1.437, 5.652, 16.223], [9.549, 5.746, 5.772], [2.704, 1.166, 11.279], [10.408, 6.288, 11.143], [5.148, 8.707, 5.88], [6.307, 1.23, 8.314], [0.181, 9.492, 7.466], [1.713, 8.776, 11.058], [7.555, 4.978, 13.272], [9.555, 8.172, 9.549], [2.43, 7.523, 11.749], [7.325, 5.234, 9.217], [5.132, 10.328, 6.137], [10.137, 5.498, 13.586], [1.743, 5.409, 5.937], [5.978, 4.854, 8.379], [3.189, 1.736, 9.821], [0.517, 6.892, 7.744], [2.664, 10.035, 11.416], [8.408, 7.499, 18.64], [0.481, 6.482, 6.17], [0.49, 7.967, 5.384], [2.345, 2.781, 5.452], [3.814, 0.568, 5.592], [6.075, 8.932, 10.578], [1.631, 8.62, 9.451], [10.052, 3.754, 11.478], [2.765, 4.144, 6.307], [6.256, 7.944, 6.812], [7.46, 4.328, 10.541], [6.703, 7.211, 14.526], [8.501, 5.274, 8.049], [3.694, 1.501, 12.487], [6.557, 0.323, 5.474], [7.849, 10.387, 6.405], [3.943, 7.116, 12.014], [0.14, 6.605, 15.971], [1.267, 0.123, 5.28], [0.822, 2.706, 9.295], [5.297, 0.058, 7.762], [2.272, 2.344, 8.622], [1.971, 1.234, 7.493], [5.749, 4.013, 6.988], [7.004, 6.656, 6.193], [9.681, 7.735, 11.134], [10.121, 2.272, 23.285], [4.172, 8.886, 18.906], [7.444, 3.993, 20.078], [0.831, 5.624, 19.611], [9.674, 1.887, 14.677], [3.723, 4.021, 23.712], [2.28, 7.52, 22.19], [4.871, 5.769, 23.278], [3.429, 2.352, 19.158], [8.067, 0.165, 15.984], [4.779, 3.732, 19.996], [10.119, 5.771, 23.294], [6.121, 5.77, 21.693], [6.163, 0.519, 23.659], [0.523, 2.262, 19.499], [1.262, 4.122, 15.764], [8.971, 7.523, 23.72], [2.075, 0.638, 20.008], [8.974, 0.528, 23.72], [4.839, 2.624, 17.718], [8.972, 4.02, 23.715], [4.87, 9.267, 23.284], [0.889, 9.415, 19.455], [0.87, 9.265, 21.708], [4.793, 0.905, 19.709], [8.598, 4.182, 18.2], [8.269, 4.553, 16.165], [0.914, 4.023, 23.658], [7.229, 7.533, 19.854], [5.34, 3.917, 12.202], [10.06, 4.021, 19.705], [3.398, 9.268, 21.896], [9.446, 8.778, 18.661], [4.19, 6.243, 18.799], [6.135, 3.539, 16.429], [8.65, 2.273, 21.896], [0.914, 0.522, 23.658], [7.536, 7.522, 22.187], [2.817, 6.477, 15.787], [3.723, 7.52, 23.711], [10.122, 9.271, 23.296], [6.299, 2.311, 19.559], [8.649, 9.274, 21.909], [3.395, 5.77, 21.895], [0.706, 2.109, 15.987], [0.877, 2.27, 21.703], [2.086, 3.865, 20.039], [7.374, 0.613, 20.038], [0.869, 5.774, 21.707], [3.402, 2.269, 21.902], [6.164, 4.026, 23.659], [5.805, 9.614, 19.583], [3.723, 0.518, 23.715], [5.701, 5.461, 19.638], [10.041, 0.526, 19.557], [9.828, 2.512, 17.732], [2.36, 1.584, 15.044], [7.537, 0.523, 22.192], [4.982, 4.787, 15.434], [8.648, 5.773, 21.906], [6.163, 7.516, 23.654], [4.779, 6.649, 14.829], [7.534, 4.023, 22.187], [3.34, 7.592, 17.662], [4.87, 2.27, 23.291], [1.596, 7.53, 20.049], [6.124, 2.276, 21.708], [10.495, 0.16, 16.813], [0.913, 7.522, 23.668], [6.124, 9.266, 21.702], [2.285, 4.019, 22.186], [2.286, 0.519, 22.188], [7.058, 8.85, 15.939], [7.67, 7.34, 17.228], [3.971, 5.972, 13.139], [4.658, 6.796, 10.606], [6.4, 9.952, 14.205], [9.367, 6.161, 18.839], [1.858, 2.225, 17.941], [1.705, 5.776, 17.855], [7.862, 1.204, 14.199], [0.267, 8.779, 15.92], [8.619, 6.02, 14.696], [4.745, 8.206, 16.194], [6.427, 2.296, 14.938], [3.47, 10.311, 14.184], [6.594, 4.891, 17.975], [6.761, 8.84, 12.49], [8.685, 0.517, 17.919], [8.385, 7.777, 12.088], [3.458, 3.65, 13.494], [4.71, 8.266, 12.943], [7.444, 2.341, 17.884], [1.615, 8.71, 17.668], [8.93, 8.298, 15.085]]}, "structure_after_r2SCAN": {"cell_angstrom": [10.5, 10.5, 29.0], "elements": "Si O O O O O O Si O Si O O Si O Si Si O O O O O O O Si O Si Si Si O Si O O Si O Si O O O Si Si O O O O O O Si Si O O O O O O Si Si O O O O O Si Si O O O O Si O Si O Si Hf O O Hf O O Hf Hf Hf O O Hf O O Hf O O O O O O Hf Hf O O Hf O O O O O O O O Hf O O Hf O O Hf Hf O O Hf O O O O O O Hf O Hf O O O Hf O O O Hf Hf Hf Hf O O O O O Hf Hf Zr O O O O O O O Zr Zr Zr O O Pr O Zr Zr O Pr O O O O", "tags": "11101010101011101001100101010110001111101001011000011100110100110100000121111222111222112121221211121112111222122122121122212111121221212121222211111111111111111111111", "positions_angstrom": [[7.002, 4.024, 12.024], [0.233, 8.833, 11.686], [1.747, 9.323, 14.4], [4.388, 4.452, 6.165], [1.927, 4.567, 12.038], [7.135, 4.186, 6.098], [1.186, 1.59, 11.526], [8.097, 5.47, 6.473], [7.644, 2.456, 12.169], [2.338, 1.19, 5.909], [6.599, 1.328, 9.912], [5.652, 2.505, 7.542], [5.811, 7.584, 9.702], [7.157, 6.7, 9.796], [0.411, 5.037, 11.957], [0.326, 8.301, 8.534], [9.28, 1.519, 10.309], [5.387, 7.601, 8.142], [7.51, 8.94, 7.076], [7.917, 0.07, 12.02], [7.015, 9.963, 17.632], [2.685, 3.723, 7.877], [7.8, 0.941, 7.666], [0.086, 2.428, 10.647], [9.202, 10.196, 5.52], [7.833, 1.33, 10.973], [0.176, 9.542, 5.852], [1.621, 5.845, 15.918], [9.549, 5.746, 5.772], [2.723, 1.15, 11.231], [10.486, 6.26, 10.935], [5.148, 8.707, 5.88], [6.307, 1.23, 8.314], [0.181, 9.492, 7.466], [1.715, 8.784, 11.057], [7.675, 4.978, 13.144], [9.532, 8.201, 9.521], [2.414, 7.526, 11.752], [7.333, 5.218, 9.197], [5.132, 10.328, 6.137], [10.331, 5.57, 13.378], [1.743, 5.409, 5.937], [5.978, 4.854, 8.379], [3.21, 1.718, 9.785], [0.517, 6.892, 7.744], [2.705, 10.022, 11.395], [8.641, 7.698, 18.363], [0.481, 6.482, 6.17], [0.49, 7.967, 5.384], [2.345, 2.781, 5.452], [3.814, 0.568, 5.592], [6.146, 8.913, 10.563], [1.629, 8.628, 9.451], [10.078, 3.726, 11.432], [2.765, 4.144, 6.307], [6.256, 7.944, 6.812], [7.529, 4.268, 10.47], [6.829, 7.344, 14.279], [8.501, 5.274, 8.049], [3.752, 1.526, 12.39], [6.557, 0.323, 5.474], [7.849, 10.387, 6.405], [3.936, 7.127, 11.929], [0.318, 6.794, 15.698], [1.267, 0.123, 5.28], [0.834, 2.735, 9.263], [5.297, 0.058, 7.762], [2.272, 2.344, 8.622], [1.971, 1.234, 7.493], [5.749, 4.013, 6.988], [7.004, 6.656, 6.193], [9.723, 7.683, 11.065], [10.383, 2.492, 22.963], [4.341, 9.123, 18.614], [7.705, 4.192, 19.772], [1.068, 5.839, 19.306], [9.894, 2.011, 14.443], [3.986, 4.241, 23.39], [2.543, 7.74, 21.868], [5.134, 5.989, 22.956], [3.684, 2.585, 18.829], [8.361, 0.203, 15.753], [5.024, 3.96, 19.694], [10.382, 5.991, 22.972], [6.383, 5.99, 21.371], [6.425, 0.739, 23.337], [0.767, 2.478, 19.205], [1.517, 4.312, 15.44], [9.234, 7.742, 23.398], [2.321, 0.854, 19.683], [9.237, 0.748, 23.398], [5.121, 2.804, 17.442], [9.235, 4.24, 23.393], [5.132, 9.487, 22.962], [1.131, 9.648, 19.12], [1.133, 9.485, 21.386], [5.025, 1.127, 19.433], [8.848, 4.39, 17.91], [8.468, 4.741, 15.897], [1.176, 4.243, 23.336], [7.48, 7.722, 19.577], [5.446, 3.872, 12.168], [10.31, 4.239, 19.417], [3.661, 9.488, 21.574], [9.649, 8.997, 18.365], [4.427, 6.461, 18.508], [6.419, 3.729, 16.111], [8.913, 2.493, 21.574], [1.177, 0.741, 23.336], [7.799, 7.742, 21.864], [2.984, 6.704, 15.513], [3.985, 7.739, 23.388], [10.384, 9.491, 22.973], [6.537, 2.537, 19.234], [8.912, 9.494, 21.587], [3.657, 5.99, 21.573], [0.935, 2.263, 15.75], [1.14, 2.49, 21.38], [2.336, 4.088, 19.728], [7.616, 0.829, 19.715], [1.131, 5.994, 21.384], [3.664, 2.488, 21.579], [6.426, 4.246, 23.336], [5.975, 9.849, 19.292], [3.986, 0.738, 23.392], [5.94, 5.68, 19.327], [10.28, 0.741, 19.291], [10.062, 2.713, 17.468], [2.603, 1.74, 14.881], [7.8, 0.743, 21.87], [5.111, 4.869, 15.209], [8.911, 5.993, 21.583], [6.425, 7.736, 23.332], [4.903, 6.74, 14.617], [7.796, 4.243, 21.864], [3.508, 7.791, 17.408], [5.132, 2.49, 22.969], [1.882, 7.749, 19.715], [6.386, 2.496, 21.386], [10.754, 0.37, 16.605], [1.176, 7.742, 23.346], [6.386, 9.486, 21.379], [2.548, 4.239, 21.864], [2.549, 0.739, 21.865], [7.193, 8.98, 15.731], [7.872, 7.495, 16.979], [4.035, 5.958, 13.01], [4.616, 6.836, 10.514], [6.432, 10.057, 14.061], [9.618, 6.38, 18.558], [2.096, 2.462, 17.645], [1.913, 5.942, 17.547], [8.118, 1.259, 14.004], [0.382, 8.969, 15.633], [8.79, 6.185, 14.376], [4.923, 8.361, 15.956], [6.709, 2.359, 14.765], [3.723, 10.376, 14.056], [6.82, 5.051, 17.7], [6.864, 8.807, 12.44], [8.901, 0.714, 17.675], [8.461, 7.638, 12.07], [3.512, 3.678, 13.383], [4.749, 8.265, 12.855], [7.7, 2.528, 17.58], [1.785, 8.893, 17.354], [9.054, 8.433, 14.768]]}, "notes_on_the_results": {"known_limit": "Where our DFT code holds a lanthanide's 4f shell in the core, it uses pslibrary's PAW files with an added f projector. That projector was set by agreement with VASP, so a repeat in VASP isn't wholly independent. "}, "run_times": ["melt and quench of 2 cells with the learned potential PET-MAD, 64 runs (167 atoms): 2,138 to 7,939 s each on 4 vCPUs (AMD EPYC, Intel Xeon).", "r²SCAN relaxation in our DFT code, 128 runs (167 atoms): 136 to 1,283 s each on 16 vCPUs (AMD EPYC, Intel Xeon).", "HSE06 single point in our DFT code, 4 runs (167 atoms): 531 to 1,352 s each on 16 vCPUs (AMD EPYC, Intel Xeon)."]}